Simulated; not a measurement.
{"formula": "TiGeO4", "space_group": "I-4m2", "property": "electronic permittivity and Born charges", "method": {"name": "HSE06 perturbation theory, with the ions held, on the structure from r²SCAN", "program": "dft", "known_error": "In our tests of HSE06 on 19 crystals without moments, the electronic permittivity was typically 2% from the measured one, and at worst 35% too low."}, "notes": ["The indices and the reflectance, at normal incidence, hold well below the gap and above the vibrations, and the polarisability is by Clausius and Mossotti's relation. A single permittivity is a mean over directions, and the single index and the reflectance follow from the mean electronic permittivity. The principal indices are listed lowest first, and the birefringence is their spread.", "Tensors have x along a and y in the plane of a and b, and a Born tensor is that of the atom at its site's listed position, with a row for each direction of the field. An element's sites are numbered in the structure's order.", "The structure's stability wasn't tested in HSE06.", "The remaining notes are on the crystal's structure and ground state.", "The gap in r²SCAN is typically 20 to 30% too narrow, by our tests."], "values": {"electronic_permittivity": 4.45, "refractive_index": 2.11, "principal_refractive_indices": [2.1, 2.1, 2.127], "birefringence": 0.028, "reflectance_below_the_gap": 0.127, "electronic_polarisability_Å3_per_formula_unit": 8.41, "electronic_permittivity_tensor": [[4.41, 0, 0], [0, 4.41, 0], [0, 0, 4.52]], "born_charges_e": [{"site": "Ti", "mean": 5.5, "tensor": [[5.75, 0, 0], [0, 5.75, 0], [0, 0, 5.02]]}, {"site": "Ge", "mean": 4.27, "tensor": [[4.24, 0, 0], [0, 4.24, 0], [0, 0, 4.35]]}, {"site": "O1", "mean": -2.29, "tensor": [[-1.21, 0, 0], [0, -2.97, 0], [0, 0, -2.7]]}, {"site": "O2", "mean": -2.59, "tensor": [[-1.08, 0, 0], [0, -4.72, 0], [0, 0, -1.98]]}]}, "structure": {"cell": {"a": 3.702, "c": 9.611}, "sites": [["Ti", "2a", 0, 0, 0], ["Ge", "2c", 0, 0.5, 0.25], ["O", "4e", 0, 0, 0.2089], ["O", "4f", 0, 0.5, 0.0539]], "relaxed_in": "r²SCAN", "starting_structure": "a calculated one from the Alexandria database"}, "ground_state": {"method": "r²SCAN", "program": "dft", "energy_above_hull_meV_per_atom": 57, "magnetic_order": "none"}, "run_times": {"this_property": ["HSE06 single point (6 atoms, 32 k-points): 5 s on 16 vCPUs (AMD EPYC).", "HSE06 DFPT permittivity and Born charges with their ground state (6 atoms, 32 k-points, further k-points of its own for the field's response): 16 s on 16 vCPUs (AMD EPYC).", "Together these used 5.6 vCPU-minutes."]}}